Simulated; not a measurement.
{"formula": "Sc2Hf2BiSb", "space_group": "I4mm", "property": "Bader charges", "method": {"name": "r²SCAN, with Bader's analysis of the density", "program": "our DFT code", "known_error": "In our tests on over 100 crystals, our DFT code's and VASP's mean charges of an element differed by 0.01 e in the median, and by about 0.3 e at most, in perchlorates, where our DFT code's match a calculation with all the electrons."}, "notes": ["A Bader charge is not an oxidation state: in a salt it's usually smaller, and in an alloy it also counts how the atoms share the space.", "Our own script averages the atoms' charges, and gives any maximum of the density on a bond between two like atoms of a non-metal or metalloid to those atoms.", "Electrons between the atoms, as in an electride, count as an atom's unless the density has a maximum there.", "The values leave out spin–orbit coupling."], "structure": {"cell": {"a": 4.183, "c": 15.956}, "sites": [["Sc", "2a", 0, 0, 0], ["Sc", "2a", 0, 0, 0.3446], ["Hf", "4b", 0, 0.5, 0.1672], ["Bi", "2a", 0, 0, 0.8115], ["Sb", "2a", 0, 0, 0.5299]], "relaxed_in": "r²SCAN", "starting_structure": "a calculated one from the Open Quantum Materials Database"}, "values": {"mean_charges_e": {"Sc": 1.42, "Hf": 0.46, "Bi": -1.81, "Sb": -1.94}, "mean_basin_volumes_Å3": {"Sc": 13.2, "Hf": 20.1, "Bi": 37.0, "Sb": 35.8}}, "ground_state": {"method": "r²SCAN", "program": "our DFT code", "energy_above_hull_meV_per_atom": 84, "magnetic_order": "none"}, "run_times": {"this_property": ["Our DFT code, r²SCAN single point with Bader charges (6 atoms, 800 k-points): 33 s on 4 vCPUs (AMD EPYC)."]}}